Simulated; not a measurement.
{"series": "The resistance that guests add to the Σ17 (530)[001] symmetric tilt boundary of Mo (bcc)", "what_changes": "the guest", "about": "These values are gathered from the members' own records, and the series may have further members that aren't given here. A pair of members is compared in the methods that have both. The methods disagree on it if two put it in opposite orders, each by more than any stated margin, and it's otherwise too close to tell if one is within that margin. Signs are counted likewise. A percentage is null where the mean size is within the margin. Agreement between methods doesn't show that they're right.", "quantities": [{"quantity": "the added specific resistance at 1.15 guests per nm², in fΩ m²", "methods_and_checks": [{"for": ["Ag", "Al", "B", "C", "Cl", "Cu", "F", "H", "Mg", "N", "Ni", "O", "P", "Ru", "S", "Sc", "Si", "Sn", "Ta", "Ti", "W", "Zn"], "about": "Landauer transmission from plane-wave DFT, in r²SCAN, PBEsol and LAK (the meta-GGA of Lebeda, Aschebrock and Kümmel), across one flat, ordered boundary that r²SCAN relaxed from potentials' proposals. The resistance leaves out the perfect crystals' ballistic one. We found no usable measurement of what a known amount of an impurity adds to a boundary's resistance. On elemental metals' clean boundaries this method missed its lab check, as in earlier studies, since real polycrystals resisted up to several times as much. The guests are an ordered array, relaxed from the lowest site that a dilute search found."}, {"for": ["Mn"], "about": "The resistance leaves out the perfect crystals' ballistic one. We found no usable measurement of what a known amount of an impurity adds to a boundary's resistance. On elemental metals' clean boundaries this method missed its lab check, as in earlier studies, since real polycrystals resisted up to several times as much. The guests are an ordered array, relaxed from the lowest site that a dilute search found."}], "members": [{"member": "Ag", "note": "The clean boundary has 0.861 fΩ m² in r²SCAN. In r²SCAN and PBEsol and LAK this cell or the clean one lacks the second, refined self-consistent run, so their difference is less sure.", "r²SCAN": -0.003, "PBEsol": 0.006, "LAK": -0.025}, {"member": "Al", "note": "The clean boundary has 0.861 fΩ m² in r²SCAN. In r²SCAN and PBEsol and LAK this cell or the clean one lacks the second, refined self-consistent run, so their difference is less sure.", "r²SCAN": 0.117, "PBEsol": 0.109, "LAK": 0.118}, {"member": "B", "note": "The clean boundary has 0.861 fΩ m² in r²SCAN. In r²SCAN and PBEsol and LAK this cell or the clean one lacks the second, refined self-consistent run, so their difference is less sure.", "r²SCAN": -0.044, "PBEsol": -0.04, "LAK": -0.064}, {"member": "C", "note": "The clean boundary has 0.861 fΩ m² in r²SCAN. In r²SCAN and PBEsol and LAK this cell or the clean one lacks the second, refined self-consistent run, so their difference is less sure.", "r²SCAN": -0.059, "PBEsol": -0.055, "LAK": -0.078}, {"member": "Cl", "note": "The clean boundary has 0.861 fΩ m² in r²SCAN. In r²SCAN and PBEsol and LAK this cell or the clean one lacks the second, refined self-consistent run, so their difference is less sure.", "r²SCAN": 0.039, "PBEsol": 0.041, "LAK": 0.022}, {"member": "Cu", "note": "The clean boundary has 0.861 fΩ m² in r²SCAN. In r²SCAN and PBEsol and LAK this cell or the clean one lacks the second, refined self-consistent run, so their difference is less sure.", "r²SCAN": -0.06, "PBEsol": -0.055, "LAK": -0.079}, {"member": "F", "note": "The clean boundary has 0.86 fΩ m² in r²SCAN. In r²SCAN and PBEsol and LAK this cell or the clean one lacks the second, refined self-consistent run, so their difference is less sure.", "r²SCAN": 0.08, "PBEsol": 0.081, "LAK": 0.066}, {"member": "H", "note": "The clean boundary has 0.86 fΩ m² in r²SCAN. In r²SCAN and PBEsol and LAK this cell or the clean one lacks the second, refined self-consistent run, so their difference is less sure.", "r²SCAN": -0.024, "PBEsol": -0.02, "LAK": -0.04}, {"member": "Mg", "note": "The clean boundary has 0.861 fΩ m² in r²SCAN. In r²SCAN and PBEsol and LAK this cell or the clean one lacks the second, refined self-consistent run, so their difference is less sure.", "r²SCAN": 0.073, "PBEsol": 0.071, "LAK": 0.065}, {"member": "Mn", "r²SCAN": -0.047, "PBEsol": -0.033, "LDA": -0.021}, {"member": "N", "note": "The clean boundary has 0.86 fΩ m² in r²SCAN. In r²SCAN and PBEsol and LAK this cell or the clean one lacks the second, refined self-consistent run, so their difference is less sure.", "r²SCAN": 0.049, "PBEsol": 0.05, "LAK": 0.036}, {"member": "Ni", "note": "The clean boundary has 0.86 fΩ m² in r²SCAN. In r²SCAN and PBEsol and LAK this cell or the clean one lacks the second, refined self-consistent run, so their difference is less sure.", "r²SCAN": -0.067, "PBEsol": -0.061, "LAK": -0.087}, {"member": "O", "note": "The clean boundary has 0.86 fΩ m² in r²SCAN. In r²SCAN and PBEsol and LAK this cell or the clean one lacks the second, refined self-consistent run, so their difference is less sure.", "r²SCAN": 0.009, "PBEsol": 0.013, "LAK": -0.01}, {"member": "P", "note": "The clean boundary has 0.861 fΩ m² in r²SCAN. In r²SCAN and PBEsol and LAK this cell or the clean one lacks the second, refined self-consistent run, so their difference is less sure.", "r²SCAN": -0.017, "PBEsol": -0.011, "LAK": -0.042}, {"member": "Ru", "note": "The clean boundary has 0.861 fΩ m² in r²SCAN. In r²SCAN and PBEsol and LAK this cell or the clean one lacks the second, refined self-consistent run, so their difference is less sure.", "r²SCAN": -0.047, "PBEsol": -0.044, "LAK": -0.066}, {"member": "S", "note": "The clean boundary has 0.861 fΩ m² in r²SCAN. In r²SCAN and PBEsol and LAK this cell or the clean one lacks the second, refined self-consistent run, so their difference is less sure.", "r²SCAN": -0.012, "PBEsol": -0.006, "LAK": -0.035}, {"member": "Sc", "note": "The clean boundary has 0.861 fΩ m² in r²SCAN. In r²SCAN and PBEsol and LAK this cell or the clean one lacks the second, refined self-consistent run, so their difference is less sure.", "r²SCAN": 0.055, "PBEsol": 0.052, "LAK": 0.051}, {"member": "Si", "note": "The clean boundary has 0.861 fΩ m² in r²SCAN. From its start at the searched site the grains slid by 0.4 Å, and neighbours' distances changed by up to 0.2 Å. So the boundary has changed its form, and the added resistance includes that. In r²SCAN and PBEsol and LAK this cell or the clean one lacks the second, refined self-consistent run, so their difference is less sure.", "r²SCAN": 0.007, "PBEsol": 0.01, "LAK": -0.012}, {"member": "Sn", "note": "The clean boundary has 0.861 fΩ m² in r²SCAN. In r²SCAN and PBEsol and LAK this cell or the clean one lacks the second, refined self-consistent run, so their difference is less sure.", "r²SCAN": 0.053, "PBEsol": 0.056, "LAK": 0.038}, {"member": "Ta", "note": "The clean boundary has 0.861 fΩ m² in r²SCAN. In r²SCAN and PBEsol and LAK this cell or the clean one lacks the second, refined self-consistent run, so their difference is less sure.", "r²SCAN": 0.022, "PBEsol": 0.017, "LAK": 0.022}, {"member": "Ti", "note": "The clean boundary has 0.861 fΩ m² in r²SCAN. In r²SCAN the guest hardly binds to this boundary, if at all, so it wouldn't gather there. Its site lies 3.0 Å from the plane, inside a grain. In r²SCAN and PBEsol and LAK this cell or the clean one lacks the second, refined self-consistent run, so their difference is less sure.", "r²SCAN": 0.062, "PBEsol": 0.056, "LAK": 0.065}, {"member": "W", "note": "The clean boundary has 0.861 fΩ m² in r²SCAN. In r²SCAN the guest hardly binds to this boundary, if at all, so it wouldn't gather there. Its site lies 3.0 Å from the plane, inside a grain. In r²SCAN and PBEsol and LAK this cell or the clean one lacks the second, refined self-consistent run, so their difference is less sure.", "r²SCAN": 0.011, "PBEsol": 0.007, "LAK": 0.009}, {"member": "Zn", "note": "The clean boundary has 0.861 fΩ m² in r²SCAN. In r²SCAN and PBEsol and LAK this cell or the clean one lacks the second, refined self-consistent run, so their difference is less sure.", "r²SCAN": -0.029, "PBEsol": -0.025, "LAK": -0.046}], "agreement": {"margin": 0.026, "PBEsol against r²SCAN": {"on_each_member's_sign": {"agree": 14, "disagree": 0, "too_close_to_tell": 9}, "on_each_pair's_order": {"agree": 185, "disagree": 0, "too_close_to_tell": 68}, "mean_difference": 0.00222, "mean_absolute_difference_as_percent_of_the_mean_size": 10.9, "mean_absolute_difference_in_changes_between_members_as_percent_of_their_mean_size": 9.4}, "LAK against r²SCAN": {"on_each_member's_sign": {"agree": 13, "disagree": 0, "too_close_to_tell": 9}, "on_each_pair's_order": {"agree": 169, "disagree": 0, "too_close_to_tell": 62}, "mean_difference": -0.014, "mean_absolute_difference_as_percent_of_the_mean_size": 33.5, "mean_absolute_difference_in_changes_between_members_as_percent_of_their_mean_size": 15.4}}}, {"quantity": "the added specific resistance at 3.46 guests per nm², in fΩ m²", "methods_and_checks": [{"for": ["Ag", "Al", "B", "C", "Cl", "Cu", "F", "H", "Mg", "N", "Ni", "O", "P", "Ru", "S", "Sc", "Si", "Sn", "Ta", "Ti", "W", "Zn"], "about": "Landauer transmission from plane-wave DFT, in r²SCAN, PBEsol and LAK (the meta-GGA of Lebeda, Aschebrock and Kümmel), across one flat, ordered boundary that r²SCAN relaxed from potentials' proposals. The resistance leaves out the perfect crystals' ballistic one. We found no usable measurement of what a known amount of an impurity adds to a boundary's resistance. On elemental metals' clean boundaries this method missed its lab check, as in earlier studies, since real polycrystals resisted up to several times as much. The guests are an ordered array, relaxed from the lowest site that a dilute search found."}, {"for": ["Mn"], "about": "The resistance leaves out the perfect crystals' ballistic one. We found no usable measurement of what a known amount of an impurity adds to a boundary's resistance. On elemental metals' clean boundaries this method missed its lab check, as in earlier studies, since real polycrystals resisted up to several times as much. The guests are an ordered array, relaxed from the lowest site that a dilute search found."}], "members": [{"member": "Ag", "note": "The clean boundary has 0.861 fΩ m² in r²SCAN. In r²SCAN and PBEsol and LAK this cell or the clean one lacks the second, refined self-consistent run, so their difference is less sure.", "r²SCAN": 0.065, "PBEsol": 0.069, "LAK": 0.057}, {"member": "Al", "note": "The clean boundary has 0.861 fΩ m² in r²SCAN. In r²SCAN and PBEsol and LAK this cell or the clean one lacks the second, refined self-consistent run, so their difference is less sure.", "r²SCAN": 0.256, "PBEsol": 0.253, "LAK": 0.255}, {"member": "B", "note": "The clean boundary has 0.861 fΩ m² in r²SCAN. From its start at the searched site the grains slid by 0.6 Å, and neighbours' distances changed by up to 0.5 Å. So the boundary has changed its form, and the added resistance includes that. In r²SCAN and PBEsol and LAK this cell or the clean one lacks the second, refined self-consistent run, so their difference is less sure.", "r²SCAN": -0.027, "PBEsol": -0.012, "LAK": -0.055}, {"member": "C", "note": "The clean boundary has 0.861 fΩ m² in r²SCAN. From its start at the searched site the grains slid by 0.4 Å, and neighbours' distances changed by up to 0.4 Å. So the boundary has changed its form, and the added resistance includes that. In r²SCAN and PBEsol and LAK this cell or the clean one lacks the second, refined self-consistent run, so their difference is less sure.", "r²SCAN": -0.03, "PBEsol": -0.015, "LAK": -0.063}, {"member": "Cl", "note": "The clean boundary has 0.861 fΩ m² in r²SCAN. From its start at the searched site the grains slid by 0.4 Å, and neighbours' distances changed by up to 0.4 Å. So the boundary has changed its form, and the added resistance includes that. In r²SCAN and PBEsol and LAK this cell or the clean one lacks the second, refined self-consistent run, so their difference is less sure.", "r²SCAN": 0.43, "PBEsol": 0.393, "LAK": 0.452}, {"member": "Cu", "note": "The clean boundary has 0.861 fΩ m² in r²SCAN. In r²SCAN and PBEsol and LAK this cell or the clean one lacks the second, refined self-consistent run, so their difference is less sure.", "r²SCAN": -0.059, "PBEsol": -0.044, "LAK": -0.087}, {"member": "F", "note": "The clean boundary has 0.86 fΩ m² in r²SCAN. From its start at the searched site the grains slid by 1.8 Å, and neighbours' distances changed by up to 1.8 Å. So the boundary has changed its form, and the added resistance includes that. In r²SCAN and PBEsol and LAK this cell or the clean one lacks the second, refined self-consistent run, so their difference is less sure.", "r²SCAN": 0.104, "PBEsol": 0.106, "LAK": 0.09}, {"member": "H", "note": "The clean boundary has 0.86 fΩ m² in r²SCAN. From its start at the searched site the grains slid by 0.2 Å, and neighbours' distances changed by up to 1.0 Å. So the boundary has changed its form, and the added resistance includes that. In r²SCAN and PBEsol and LAK this cell or the clean one lacks the second, refined self-consistent run, so their difference is less sure.", "r²SCAN": -0.017, "PBEsol": -0.014, "LAK": -0.03}, {"member": "Mg", "note": "The clean boundary has 0.861 fΩ m² in r²SCAN. In r²SCAN and PBEsol and LAK this cell or the clean one lacks the second, refined self-consistent run, so their difference is less sure.", "r²SCAN": 0.23, "PBEsol": 0.233, "LAK": 0.213}, {"member": "Mn", "r²SCAN": -0.064, "PBEsol": -0.058, "LDA": -0.056}, {"member": "N", "note": "The clean boundary has 0.86 fΩ m² in r²SCAN. In r²SCAN and PBEsol and LAK this cell or the clean one lacks the second, refined self-consistent run, so their difference is less sure.", "r²SCAN": 0.112, "PBEsol": 0.113, "LAK": 0.101}, {"member": "Ni", "note": "The clean boundary has 0.86 fΩ m² in r²SCAN. In r²SCAN and PBEsol and LAK this cell or the clean one lacks the second, refined self-consistent run, so their difference is less sure.", "r²SCAN": -0.079, "PBEsol": -0.065, "LAK": -0.107}, {"member": "O", "note": "The clean boundary has 0.86 fΩ m² in r²SCAN. From its start at the searched site the grains slid by 0.2 Å, and neighbours' distances changed by up to 0.8 Å. So the boundary has changed its form, and the added resistance includes that. In r²SCAN and PBEsol and LAK this cell or the clean one lacks the second, refined self-consistent run, so their difference is less sure.", "r²SCAN": 0.219, "PBEsol": 0.22, "LAK": 0.211}, {"member": "P", "note": "The clean boundary has 0.861 fΩ m² in r²SCAN. From its start at the searched site the grains slid by 0.7 Å, and neighbours' distances changed by up to 0.8 Å. So the boundary has changed its form, and the added resistance includes that. In r²SCAN and PBEsol and LAK this cell or the clean one lacks the second, refined self-consistent run, so their difference is less sure.", "r²SCAN": 0.085, "PBEsol": 0.076, "LAK": 0.083}, {"member": "Ru", "note": "The clean boundary has 0.861 fΩ m² in r²SCAN. From its start at the searched site the grains slid by 0.3 Å, and neighbours' distances changed by up to 1.0 Å. So the boundary has changed its form, and the added resistance includes that. In r²SCAN and PBEsol and LAK this cell or the clean one lacks the second, refined self-consistent run, so their difference is less sure.", "r²SCAN": -0.066, "PBEsol": -0.057, "LAK": -0.086}, {"member": "S", "note": "The clean boundary has 0.861 fΩ m² in r²SCAN. From its start at the searched site the grains slid by 0.7 Å, and neighbours' distances changed by up to 0.7 Å. So the boundary has changed its form, and the added resistance includes that. In r²SCAN and PBEsol and LAK this cell or the clean one lacks the second, refined self-consistent run, so their difference is less sure.", "r²SCAN": 0.143, "PBEsol": 0.128, "LAK": 0.146}, {"member": "Sc", "note": "The clean boundary has 0.861 fΩ m² in r²SCAN. In r²SCAN and PBEsol and LAK this cell or the clean one lacks the second, refined self-consistent run, so their difference is less sure.", "r²SCAN": 0.058, "PBEsol": 0.068, "LAK": 0.042}, {"member": "Si", "note": "The clean boundary has 0.861 fΩ m² in r²SCAN. In r²SCAN and PBEsol and LAK this cell or the clean one lacks the second, refined self-consistent run, so their difference is less sure.", "r²SCAN": -0.029, "PBEsol": -0.016, "LAK": -0.052}, {"member": "Sn", "note": "The clean boundary has 0.861 fΩ m² in r²SCAN. In r²SCAN and PBEsol and LAK this cell or the clean one lacks the second, refined self-consistent run, so their difference is less sure.", "r²SCAN": 0.123, "PBEsol": 0.117, "LAK": 0.122}, {"member": "Ta", "note": "The clean boundary has 0.861 fΩ m² in r²SCAN. In r²SCAN and PBEsol and LAK this cell or the clean one lacks the second, refined self-consistent run, so their difference is less sure.", "r²SCAN": 0.074, "PBEsol": 0.064, "LAK": 0.089}, {"member": "Ti", "note": "The clean boundary has 0.861 fΩ m² in r²SCAN. In r²SCAN the guest hardly binds to this boundary, if at all, so it wouldn't gather there. Its site lies 3.0 Å from the plane, inside a grain. In r²SCAN and PBEsol and LAK this cell or the clean one lacks the second, refined self-consistent run, so their difference is less sure.", "r²SCAN": 0.177, "PBEsol": 0.165, "LAK": 0.196}, {"member": "W", "note": "The clean boundary has 0.861 fΩ m² in r²SCAN. In r²SCAN the guest hardly binds to this boundary, if at all, so it wouldn't gather there. Its site lies 3.0 Å from the plane, inside a grain. In r²SCAN and PBEsol and LAK this cell or the clean one lacks the second, refined self-consistent run, so their difference is less sure.", "r²SCAN": -0.001, "PBEsol": 0.0, "LAK": -0.002}, {"member": "Zn", "note": "The clean boundary has 0.861 fΩ m² in r²SCAN. In r²SCAN and PBEsol and LAK this cell or the clean one lacks the second, refined self-consistent run, so their difference is less sure.", "r²SCAN": 0.009, "PBEsol": 0.025, "LAK": -0.014}], "agreement": {"margin": 0.026, "PBEsol against r²SCAN": {"on_each_member's_sign": {"agree": 17, "disagree": 0, "too_close_to_tell": 6}, "on_each_pair's_order": {"agree": 220, "disagree": 0, "too_close_to_tell": 33}, "mean_difference": 0.00157, "mean_absolute_difference_as_percent_of_the_mean_size": 9.0, "mean_absolute_difference_in_changes_between_members_as_percent_of_their_mean_size": 9.6}, "LAK against r²SCAN": {"on_each_member's_sign": {"agree": 19, "disagree": 0, "too_close_to_tell": 3}, "on_each_pair's_order": {"agree": 199, "disagree": 0, "too_close_to_tell": 32}, "mean_difference": -0.00982, "mean_absolute_difference_as_percent_of_the_mean_size": 14.0, "mean_absolute_difference_in_changes_between_members_as_percent_of_their_mean_size": 12.6}}}]}